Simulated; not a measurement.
{"formula": "Na2CuF4", "space_group": "P2_1/c", "property": "phonon spectrum", "method": {"name": "harmonic phonons by finite displacements in r²SCAN", "program": "The DFT code for the forces and phonopy 4.13 for the interpolation, with our own scripts for the force constants and sums", "known_error": "In our tests of r²SCAN on magnetic insulators, mostly with a U, the highest optical frequency at Γ, without any longitudinal shift, was typically 1% from the measured one and at worst 35% (17 crystals), and the entropy, which lacks the spins' part, up to 22% too low (4)."}, "notes": ["The force constants are from frozen waves at 8 distinct wavevectors, on a superlattice that is at least 6 Å across.", "The LO–TO splitting is from Born charges and ε∞ found by perturbation theory with PBEsol+U, on the crystal as relaxed in PBEsol+U, with a U of 7 eV on Cu, so the longitudinal modes and the highest frequency are less sure than the rest.", "The optical frequencies at Γ are without the shift of the longitudinal modes.", "On a superlattice under 10 Å across the displacements may be off by 5% or more, since it has few of the long waves on which they rest.", "The sums over the modes are given whether or not the crystal survives to each temperature, and leave out anharmonicity, thermal expansion and the spins' part.", "An instability between the calculated wavevectors could be missed, as could a weak one to a uniform strain.", "The Debye temperature is that of a Debye spectrum with the same mean frequency, and can lie far from the usual one, which rests on the sound waves.", "The dispersion's lines are in the reciprocal axes of the conventional cell, and run from Γ up to the wave that doubles the primitive cell. A point with * is interpolated, which is least sure for the lowest branches, and can make a real mode imaginary. At ζ = 0 the longitudinal modes have their shift for that direction. On a superlattice under 10 Å across, a low mode with * can be off by half or more, as one was in our test of HfVGe.", "Wavevectors q are in the reciprocal axes of the conventional cell.", "The remaining notes are on the crystal's structure and ground state.", "r²SCAN can choose the wrong magnetic order, or give one to a crystal that really has none."], "caution": "The crystal's structure or ground state is in some doubt; see the notes after the results.", "structure": {"cell": {"a": 3.271, "b": 9.197, "c": 5.592, "beta": 92.47}, "sites": [["Na", "4e", 0.4847, 0.1825, 0.5828], ["Cu", "2a", 0, 0, 0], ["F", "4e", 0.0103, 0.6918, 0.6254], ["F", "4e", 0.4243, 0.0503, 0.2354]], "relaxed_in": "r²SCAN", "starting_structure": "a measured one from the Crystallography Open Database"}, "values": {"has_imaginary_modes": false, "highest_frequency_cm-1": 540, "optical_frequencies_at_gamma_cm-1": [89, 92, 101, 110, 117, 130, 150, 151, 162, 163, 174, 174, 181, 186, 190, 194, 202, 204, 214, 222, 228, 230, 231, 258, 272, 284, 291, 318, 319, 320, 323, 324, 369, 426, 431, 460, 473, 484, 515], "highest_longitudinal_frequency_at_gamma_cm-1": 540, "frequencies_at_zone_boundary_cm-1": {"q = (0, 1/2, 0)": [47, 47, 57, 57, 79, 79, 130, 130, 135, 135, 154, 154, 164, 164, 183, 183, 186, 186, 205, 205, 216, 216, 225, 225, 233, 233, 282, 282, 288, 288, 319, 319, 323, 323, 347, 347, 436, 436, 465, 465, 530, 530], "q = (0, 1/2, 1/2)": [68, 68, 84, 84, 98, 98, 118, 118, 123, 123, 148, 148, 165, 165, 171, 171, 198, 198, 199, 199, 220, 220, 230, 230, 243, 243, 247, 247, 282, 282, 309, 309, 329, 329, 373, 373, 446, 446, 468, 468, 510, 510], "q = (0, 0, 1/2)": [68, 68, 79, 79, 96, 96, 123, 123, 132, 132, 147, 147, 153, 153, 174, 174, 193, 193, 204, 204, 222, 222, 224, 224, 244, 244, 256, 256, 277, 277, 313, 313, 330, 330, 358, 358, 460, 460, 471, 471, 502, 502], "q = (1/2, 0, 0)": [78, 106, 117, 123, 124, 132, 134, 141, 149, 149, 164, 180, 182, 187, 189, 199, 201, 204, 210, 217, 220, 236, 238, 240, 244, 247, 264, 266, 268, 287, 313, 327, 327, 330, 339, 348, 451, 451, 454, 461, 473, 488], "q = (1/2, 1/2, 1/2)": [93, 93, 115, 115, 136, 136, 145, 145, 152, 152, 174, 174, 176, 176, 185, 185, 213, 213, 224, 224, 232, 232, 245, 245, 247, 247, 260, 260, 284, 284, 315, 315, 327, 327, 341, 341, 439, 439, 457, 457, 480, 480], "q = (1/2, 0, 1/2)": [97, 97, 113, 113, 132, 132, 137, 137, 165, 165, 170, 170, 178, 178, 194, 194, 201, 201, 222, 222, 235, 235, 244, 244, 248, 248, 263, 263, 281, 281, 317, 317, 329, 329, 341, 341, 439, 439, 455, 455, 481, 481], "q = (1/2, 1/2, 0)": [102, 102, 114, 114, 125, 125, 136, 136, 149, 149, 172, 172, 190, 190, 192, 192, 205, 205, 215, 215, 227, 227, 240, 240, 243, 243, 268, 268, 275, 275, 323, 323, 331, 331, 337, 337, 452, 452, 455, 455, 483, 483]}, "dispersion_cm-1": {"(ζ, 0, 0)": {"ζ = 0": [0, 0, 0, 89, 92, 101, 110, 120, 132, 151, 154, 162, 163, 174, 174, 181, 186, 194, 197, 202, 204, 220, 222, 228, 230, 258, 270, 272, 286, 291, 318, 320, 323, 324, 358, 369, 426, 460, 473, 483, 484, 516], "ζ = 1/4*": [62, 72, 91, 97, 112, 115, 116, 131, 148, 161, 162, 173, 180, 182, 188, 194, 195, 203, 203, 209, 214, 221, 224, 237, 249, 255, 261, 270, 271, 276, 320, 320, 325, 333, 336, 354, 438, 453, 469, 473, 482, 499], "ζ = 1/2": [78, 106, 117, 123, 124, 132, 134, 141, 149, 149, 164, 180, 182, 187, 189, 199, 201, 204, 210, 217, 220, 236, 238, 240, 244, 247, 264, 266, 268, 287, 313, 327, 327, 330, 339, 348, 451, 451, 454, 461, 473, 488]}, "(0, ζ, 0)": {"ζ = 0": [0, 0, 0, 92, 92, 104, 110, 117, 130, 150, 151, 163, 166, 174, 176, 181, 186, 190, 202, 204, 214, 222, 224, 228, 230, 231, 272, 284, 285, 295, 318, 319, 323, 324, 326, 369, 431, 440, 460, 473, 515, 540], "ζ = 1/4*": [24, 29, 41, 70, 83, 108, 113, 126, 130, 144, 153, 163, 164, 166, 181, 183, 185, 190, 202, 207, 212, 222, 223, 226, 232, 232, 276, 285, 285, 293, 318, 320, 322, 324, 332, 362, 433, 439, 462, 470, 520, 537], "ζ = 1/2": [47, 47, 57, 57, 79, 79, 130, 130, 135, 135, 154, 154, 164, 164, 183, 183, 186, 186, 205, 205, 216, 216, 225, 225, 233, 233, 282, 282, 288, 288, 319, 319, 323, 323, 347, 347, 436, 436, 465, 465, 530, 530]}, "(0, 0, ζ)": {"ζ = 0": [0, 0, 0, 89, 92, 101, 110, 121, 131, 151, 151, 162, 163, 174, 174, 181, 186, 194, 198, 202, 204, 215, 222, 228, 230, 258, 264, 272, 285, 291, 318, 320, 323, 324, 347, 369, 426, 460, 473, 484, 487, 521], "ζ = 1/4*": [36, 44, 75, 87, 94, 100, 102, 112, 141, 145, 151, 154, 157, 165, 167, 186, 186, 189, 193, 212, 215, 216, 220, 234, 236, 251, 260, 271, 272, 281, 318, 319, 326, 330, 352, 359, 441, 462, 473, 481, 490, 515], "ζ = 1/2": [68, 68, 79, 79, 96, 96, 123, 123, 132, 132, 147, 147, 153, 153, 174, 174, 193, 193, 204, 204, 222, 222, 224, 224, 244, 244, 256, 256, 277, 277, 313, 313, 330, 330, 358, 358, 460, 460, 471, 471, 502, 502]}}, "density_of_states": {"bin_width_cm-1": 40, "percent_of_modes": [0, 3, 10, 13, 15, 16, 12, 6, 9, 1, 2, 8, 4, 0]}, "mean_frequency_cm-1": 244, "mean_frequency_by_element_cm-1": {"Na": 200, "Cu": 215, "F": 274}, "debye_temperature_of_the_mean_frequency_K": 469, "widest_gap_cm-1": 52, "branch_groups": [{"branches": 36, "range_cm-1": [0, 374], "kinetic_energy_percent": {"F": 54, "Na": 33, "Cu": 13}}, {"branches": 6, "range_cm-1": [426, 540], "kinetic_energy_percent": {"F": 77, "Cu": 21}}], "zero_point_energy_meV_per_atom": 45.5, "vibrational_free_energy_meV_per_atom": {"50 K": 45, "100 K": 43, "200 K": 31, "298 K": 9, "600 K": -99, "1000 K": -300}, "vibrational_entropy_J_per_K_mol_atoms": {"50 K": 1.6, "100 K": 6.7, "200 K": 17.3, "298 K": 25.6, "600 K": 41.8, "1000 K": 54.2}, "isochoric_heat_capacity_J_per_K_mol_atoms": {"50 K": 3.9, "100 K": 11.3, "200 K": 19.1, "298 K": 21.9, "600 K": 24.1, "1000 K": 24.6}, "isochoric_specific_heat_at_298_K_J_per_g_K": 0.825, "mean_on_site_force_constant_N_per_m": {"Na": 60, "Cu": 255, "F": 100}, "rms_displacement_along_one_axis_at_298_K_Å": {"Na": 0.118, "Cu": 0.094, "F": 0.113}, "rms_displacement_along_one_axis_at_0_K_Å": {"Na": 0.065, "Cu": 0.044, "F": 0.064}, "rms_displacement_by_axis_at_298_K_Å": {"Na": {"a": 0.114, "b": 0.133, "c": 0.107}, "Cu": {"a": 0.094, "b": 0.091, "c": 0.098}, "F": {"a": 0.116, "b": 0.111, "c": 0.112}}}, "ground_state": {"method": "r²SCAN", "program": "dft", "energy_above_hull_meV_per_atom": 0, "magnetic_order": "ferromagnetic", "kind_of_order_is_decided_in_this_method": false}, "notes_on_the_results": {"notes": ["The zone's boundary is listed only where a wave doubles the cell. The softest mode there has 40% of its kinetic energy on F, 34% on Cu and 26% on Na.", "The forces are those of its calculated ferromagnetic order at 0 K.", "The remaining notes are on the crystal's structure and ground state.", "Learned potentials relaxed some other structures of this formula and put them higher, and DFT didn't calculate them, so one may still be lower.", "The magnetic order is undecided, since the lowest states are too close to rank with confidence.", "The gap depends on the order: in r²SCAN and on the same k-points, another state, with opposed spins and no net moment, has a gap that is 0.11 eV wider.", "Without a U, the gap in r²SCAN of a compound with moments on an open d shell can be several times too narrow."]}, "run_times": {"this_property": ["r²SCAN single point, 105 runs (spin-polarised): from 9 s (14 atoms, 160 k-points) to 52 s (28 atoms, 80 k-points) on 16 vCPUs (AMD EPYC), summing to 56 min.", "PBEsol+U single point, 4 runs (14 atoms, spin-polarised): from 9 s to 11 s (both of those: 36 k-points, light settings) on 4 vCPUs (AMD EPYC), summing to 42 s.", "PBEsol+U single point (14 atoms, 240 k-points, spin-polarised): 12 s on 16 vCPUs (AMD EPYC).", "PBEsol+U search for the lowest filling of the orbitals, 2 runs (14 atoms, 20 k-points, spin-polarised, light settings): 7 to 21 s each on 4 vCPUs (AMD EPYC).", "PBEsol+U relaxation (14 atoms, 56 k-points, spin-polarised, 5 steps): 11 s on 16 vCPUs (AMD EPYC).", "PBEsol+U single point with band energies, 2 runs (14 atoms, 240 k-points, spin-polarised): 13 s (bands at 30 k-points) and 18 s (bands at 146 k-points) on 16 vCPUs (AMD EPYC).", "PBEsol+U DFPT permittivity and Born charges with their ground state (14 atoms, 56 k-points, further k-points of its own for the field's response, spin-polarised): 24 s on 16 vCPUs (AMD EPYC).", "phonopy, phonon spectrum and thermal properties from given force constants (14 atoms): 5 s on 4 vCPUs (AMD EPYC).", "phonopy, phonon density of states from given force constants (14 atoms): 3 s on 4 vCPUs (AMD EPYC).", "phonopy, phonon dispersion from given force constants (14 atoms): 2 s on 4 vCPUs (AMD EPYC).", "Together these used 15 vCPU-hours."]}}